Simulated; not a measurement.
{"formula": "Be2Sn2As3P", "space_group": "C2", "property": "point defect", "of": {"defect": "As on P's site"}, "method": {"name": "r²SCAN supercell at one k-point, searched from several starting structures in PBEsol, corrected for its size, and set against HSE06's band edges", "program": "VASP 6.6.1, with our DFT code for the band edges and the permittivity, and pydefect 0.10.1 for the correction"}, "notes": ["Charges from +2 to −2 were calculated, in a supercell of 48 atoms whose images lie 10.4 Å apart. There, at one mean-value k-point, away from Γ, VASP relaxed 15 defect structures with PBEsol, and then, with r²SCAN, the best at each charge that the defect held. A relaxation stops, often at its first step in the second functional, once it is predicted to gain under 4 meV more in the first or 8 meV in the second, and that gain is counted. One that runs out of steps may have up to 50 meV left. The size correction (after Kumagai and Oba) uses a static permittivity of 12.8 to 13.1 by axis.", "An electron that might trap itself beside it wasn't sought. Only the nearest neighbours are listed, so longer bonds may be left out."], "structure": {"cell": {"a": 12.473, "b": 5.562, "c": 5.561, "beta": 116.28}, "sites": [["Be", "4c", 0.1214, 0, 0.3804], ["Sn", "4c", 0.1241, 0.4876, 0.87], ["As", "2a", 0, 0.7955, 0], ["As", "4c", 0.2499, 0.7439, 0.6952], ["P", "2b", 0, 0.1954, 0.5]], "relaxed_in": "r²SCAN", "starting_structure": "a calculated one from the Open Quantum Materials Database"}, "values": {"host_band_gap_eV": 1.36, "stable_charges": [0], "transition_levels": [], "formation_energy_with_fermi_level_at_valence_band_top_eV": {"0": -0.03}, "formation_energy_with_fermi_level_in_mid_gap_eV": -0.03, "growth_for_these_energies": {"favours_the_defect": "most", "chemical_potentials_from_elements_at_0_K_eV": {"As": -0.15, "P": -0.25}, "in_equilibrium_with": ["elemental Sn", "solid BeP₂ from the Materials Project", "solid BeSnAs₂ from the Materials Project"]}}, "ground_state": {"method": "r²SCAN", "program": "our DFT code", "energy_above_hull_meV_per_atom": 3, "magnetic_order": "none"}, "notes_on_the_results": {"notes": ["Aligned by the mean electrostatic potential, HSE06's valence-band top lies 0.21 eV below r²SCAN's, and its conduction-band bottom 0.16 eV above r²SCAN's, whose gap is 0.99 eV with the supercell's settings. These values leave out spin–orbit coupling, which narrows the ground state's gap by 0.09 eV. Unless it is said below, a deep level stays put while those edges move, so its depth changes by that edge's shift.", "The defect is neutral at every Fermi level, with no level in the gap.", "At a charge of 0, it has 2 Be at 2.26 Å and 2 Sn at 2.61 Å, where P had 2 Be at 2.19 Å and 2 Sn at 2.54 Å.", "These energies put the crystal 3 meV per atom above its competing phases of other formulas, which is within the functional's error, so it is taken as level with them, which narrows the chemical potentials' range or fixes them.", "When neutral it costs about nothing, so it mixes freely with the host.", "The remaining notes are on the crystal's structure and ground state.", "At its size, the gap in r²SCAN is typically 20 to 40% too narrow, by our tests, and can be under half the real one."], "on_the_method": {"known_error": "This sort of defect wasn't checked systematically, but donors' levels deeper than 0.1 eV were 0.4 eV from measured ones on average, and anion vacancies' 0.6 eV; formation energies were 0.5 eV off for Schottky and Frenkel pairs, nearly all in halides, and a like calculation of neutral oxygen vacancies was 0.8 eV off."}}, "run_times": {"this_property": ["Our DFT code, r²SCAN single point (8 atoms, 48 k-points): 5 s on 4 vCPUs (AMD EPYC 9R45).", "Our DFT code, HSE06 single point with band energies (8 atoms, 5×5×5 k-mesh, bands at 3 k-points): 2.9 min on 16 vCPUs (AMD EPYC).", "Our DFT code, r²SCAN single point with band energies (8 atoms, 135 k-points, bands at 4 k-points): 10 s on 4 vCPUs (Intel Xeon 6975P-C).", "Our DFT code, r²SCAN DFPT Γ-point phonons, permittivity and Born charges with their ground state (8 atoms, 128 k-points, 432-point k-mesh for the density and further k-points of its own for the field's response): 55 s on 16 vCPUs (AMD EPYC).", "pydefect, finite-size charge corrections, 12 runs: 2 to 3 s each on 4 vCPUs (AMD EPYC), summing to 26 s.", "Its runs, timed or not, include those on the perfect crystal, and any on an element, but not those behind its hull of competing phases."]}}